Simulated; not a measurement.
{"formula": "CuInCr4S8", "space_group": "R3m", "property": "orbital make-up of the electronic states", "method": {"name": "r²SCAN, with Löwdin's projections of the states", "program": "our DFT code", "known_error": "In our tests on 61 crystals, our DFT code and VASP agreed within 0.05 eV on a centre and 1 point on a share nine times in ten, but another choice of orbitals often changes a share by 10 to 60% of itself, and typically moves a centre by 0.1 eV, or by 0.3 for an early metal's d and 0.7 for a metal's p."}, "notes": ["Our DFT code projects the states on free atoms' orbitals, made orthogonal by Löwdin's method, and our own script averages over energy, so counts and shares are approximate.", "A shell's centre is the mean energy of the middle 80% of its filled states, over all its element's atoms, and its marks are the means around their 10% and 90% points. Its count includes its share of the bonds, so a formally empty shell has one too.", "Energies are from the Fermi level, and states are counted down to −12 eV, or −17 for In 5s, In 5p, Cr 3d and S 3p. A shell may have gaps between its marks, so its centre is a mean and needn't be a level. Weight in a distant band can pull a mark far out, and the centre too.", "Densities of states are of both spins, and are converged to about 5%, except beside narrow peaks and in dips. Those at the Fermi level are averaged over about 0.1 eV, so beside a steep edge they take in its tail.", "The rest of the states lies in shells that aren't named, such as most elements' outer s, or in no orbital, as between the atoms. Most metals' empty p shells aren't projected on, so their neighbours' counts and shares take in part of that weight.", "These states are calculated without spin–orbit coupling, which would split In 5p.", "The remaining notes are on the crystal's structure and ground state.", "Without a U, r²SCAN can turn an insulating sulfide or selenide with moments into a metal, as r²SCAN did GaV₄S₈ in our tests, though most such metals had no gap in HSE06 either.", "r²SCAN can give a metal moments that are too large, or that the real one lacks, and can choose the wrong order."], "caution": "The crystal's structure or ground state is in some doubt; see the notes after the results.", "values": {"filled_shells": {"Cu 3d": {"electrons_per_atom": 9.7, "centre_eV": -1.91, "lower_mark_eV": -3.7, "upper_mark_eV": -0.7}, "In 5s": {"electrons_per_atom": 0.9, "centre_eV": -6.84, "lower_mark_eV": -13.9, "upper_mark_eV": -2.2}, "In 5p": {"electrons_per_atom": 1.6, "centre_eV": null, "lower_mark_eV": null, "upper_mark_eV": -2.0}, "Cr 3d": {"electrons_per_atom": 4.7, "centre_eV": -2.44, "lower_mark_eV": -5.4, "upper_mark_eV": -0.9}, "S 3p": {"electrons_per_atom": 4.7, "centre_eV": -3.42, "lower_mark_eV": -5.4, "upper_mark_eV": -1.2}}, "states_at_the_fermi_level_per_eV_per_atom": 0.31, "mean_states_per_eV_per_atom_in_ranges_from_the_fermi_level": {"−1.5 to 0 eV": 0.68, "−0.3 to 0 eV": 0.38, "0 to 0.3 eV": 0.22, "0 to 1.5 eV": 0.14}, "shares_at_the_fermi_level_percent": {"S 3p": 43, "Cr 3d": 40, "Cu 3d": 9, "In 5p": 1, "the rest": 6}, "states_at_the_fermi_level_per_eV_per_atom_of_its_element": {"Cu 3d": 0.4, "In 5s": 0.011, "In 5p": 0.034, "Cr 3d": 0.44, "S 3p": 0.24}}, "structure": {"cell": {"a": 7.081, "c": 17.882}, "sites": [["Cu", "3a", 0, 0, 0], ["In", "3a", 0, 0, 0.3686], ["Cr", "3a", 0, 0, 0.7447], ["Cr", "9b", 0.1631, 0.8369, 0.2063], ["S", "3a", 0, 0, 0.1309], ["S", "3a", 0, 0, 0.6121], ["S", "9b", 0.1612, 0.8388, 0.4645], ["S", "9b", 0.1705, 0.8295, 0.9471]], "relaxed_in": "r²SCAN", "starting_structure": "a calculated one from the Materials Project"}, "ground_state": {"method": "r²SCAN", "program": "our DFT code", "energy_above_hull_meV_per_atom": 111, "magnetic_order": "ferromagnetic"}, "notes_on_the_results": {"notes": ["Part of In 5p lies far down, among the s bands, which pull its lower mark down to −13.6 eV, and can pull its centre too, which comes out at −7.47 eV, so neither is given as a value.", "Within 1.5 eV of the Fermi level the density of states, per eV and atom and averaged over about 0.1 eV, is highest (1.20) at −1.40 eV. Within 1.5 eV of the Fermi level it is lowest (0.002) at +0.85 eV.", "The remaining notes are on the crystal's structure and ground state.", "The crystal lies 111 meV per atom above another structure of this formula, one built by analogy with a form of AgInCr₄S₈, in space group F-43m.", "The Cr ions lie on a symmetry axis and, by a rough count from the net moment, may have their d level partly filled, and no run started from a Jahn–Teller distortion that alternates from ion to ion. So r²SCAN could have missed a gap that needs such a distortion, or an order of the orbitals or charges."]}, "run_times": {"this_property": ["Our DFT code, r²SCAN single point with density of states (14 atoms, 6×6×6 k-mesh, 12×12×12 k-mesh for the density of states, spin-polarised): 2.0 min on 16 vCPUs (AMD EPYC)."]}}